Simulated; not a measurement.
{"formula": "Sc3Rh5Si2", "space_group": "P4/mbm", "property": "optical response and colour of a metal", "method": {"name": "r²SCAN", "program": "dft", "known_error": "In our tests on 21 metals, its reflectance near 633 nm missed the measured one by 4 percentage points in the median, but by 19 to 28 in copper, TiN and AuAl₂, and in an earlier test by 38 in VN."}, "notes": ["The spectrum is that of independent particles, without local fields or spin–orbit coupling. The free electrons' damping isn't calculated, but taken as 0.1 eV. The transitions between bands are smeared by 0.1 eV, and their lifetimes, which would smooth peaks and dips, are left out.", "A reflectance is a flat surface's at normal incidence, and the colour is that of its mirror reflection in daylight. They and ε are means over polarisations. The film is free-standing and has that mean ε, and the sunlight is AM1.5G. The sphere is far smaller than the wavelength, and a value for a range is a mean over photon energy. The dip is the lowest clear local minimum from 390 to 750 nm, and its place is only rough.", "The lowest plasmon is taken as the first energy at which ε₁ rises through zero with an ε₂ under 2, or under 5 if that zero is sharp. The strongest peak of energy loss can lie far higher. Over 8 eV ε₁ often grazes zero, so the plasmon can be many eV wide, and another zero could have counted. Its energy hasn't been tested against measurement."], "caution": "Some of these results are doubtful; see the notes after them.", "structure": {"cell": {"a": 9.541, "c": 3.423}, "sites": [["Sc", "2a", 0, 0, 0], ["Sc", "4g", 0.1723, 0.6723, 0], ["Rh", "2c", 0, 0.5, 0.5], ["Rh", "8j", 0.071, 0.214, 0.5], ["Si", "4g", 0.3738, 0.8738, 0]], "relaxed_in": "r²SCAN", "starting_structure": "a calculated one from the Alexandria database"}, "values": {"unscreened_plasma_energy_of_free_electrons_eV": 3.86, "least_unscreened_plasma_energy_over_polarisations_eV": 1.11, "polarisation_of_plasmon_and_onset": "along c", "lowest_plasmon_eV": 12.91, "interband_onset_eV": null, "reflectance_percent": {"450 nm": 42, "550 nm": 42, "633 nm": 52, "650 nm": 54}, "permittivity_at_633_nm": {"ε1": 2.9, "ε2": 13}, "dip_in_reflectance": {"wavelength_nm": 510, "reflectance_percent": 39}, "interband_ε2": {"0.5 eV": 76, "0.75 eV": 41, "1 eV": 26, "1.25 eV": 19, "1.5 eV": 16, "2 eV": 13, "3 eV": 14, "5 eV": 10}, "colour_CIELAB": {"L*": 72, "a*": 8, "b*": 2, "C*": 8}, "sunlight_absorbed_by_an_opaque_piece_percent": 44, "daylight_through_a_10_nm_film_percent": 33, "width_of_hyperbolic_range_eV": 0.0, "absorption_of_a_small_sphere_in_water_um2_per_um3": {"400 to 700 nm": 16, "700 to 1350 nm": 5.0}, "mean_interband_ε2_from_800_to_2500_nm": 31}, "ground_state": {"method": "r²SCAN", "program": "dft", "energy_above_hull_meV_per_atom": 3, "magnetic_order": "none"}, "notes_on_the_results": {"notes": ["The free electrons' plasma energy is 3.86 eV (1.1 across c and 6.5 along c). The plasmon is given for light polarised along c, where the crystal conducts best. That polarisation's ε₁ first rises through zero at 2.25 eV, but with an ε₂ of 5.5 that is too damped to count as a plasmon. The lowest zero that is sharp, or has little loss, is the plasmon at 12.91 eV.", "Up to 8 eV, the mean ε₂ of the transitions between bands has a local peak of 15 at 4.2 eV. For light polarised along c, the ε₂ of the transitions between bands is already over 1 at 0.3 eV, the lowest energy that is looked at, so no onset is given. A clear window, in which it stays under 1 just above the plasmon, is looked for only where the plasmon lies under 5 eV.", "At 633 nm, by axis, ε is 7.3 + 17i across c and −5.9 + 5.2i along c. Depending on the polarisation, it reflects 46% across c and 64% along c, a contrast of 17 points by the unrounded values.", "Between 0.5 and 5 eV, a small sphere of it in water absorbs with its most prominent peak at 2.09 eV, where its cross-section for each volume is 21 μm² per μm³ and ε is −3.0 + 5.1i for the polarisation that absorbs most. By 5 eV that cross-section has risen further, to 53. The sphere's plasmon needs ε₁ near −3.5 and a small ε₂.", "From 0.3 eV, the lowest energy that is looked at, to 2.24 eV, ε₁ is negative for one polarisation and positive for another. But to count as hyperbolic it has to be larger in size than ε₂ in both, and no such range is 0.05 eV wide. Within that stretch it comes nearest at 0.30 eV, where ε is 56 + 89i across c and −376 + 292i along c.", "Its free electrons move almost only along one direction. Such a metal often opens a gap by a Peierls distortion, which needs a larger cell or less symmetry than the relaxation allows."]}, "run_times": {"this_property": ["r²SCAN single point with independent-particle optics (20 atoms, 224 k-points, 112-point k-mesh for the optics, 306 bands, k·p interpolation between the k-points): 3.9 min on 4 vCPUs (AMD EPYC)."]}}